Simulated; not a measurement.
{"formula": "Sr2Ir4GaGe3", "space_group": "P-4m2", "property": "Bader charges", "method": {"name": "r²SCAN, with Bader's analysis of the density", "program": "our DFT code", "known_error": "In our tests on over 100 crystals, our DFT code's and VASP's mean charges of an element differed by 0.01 e in the median, and by about 0.3 e at most, in perchlorates, where our DFT code's match a calculation with all the electrons."}, "notes": ["Sites are numbered by element in the order of the structure's list, and are given only where an element's atoms differ by 0.05 e or more.", "A Bader charge is not an oxidation state: in a salt it's usually smaller, and in an alloy it also counts how the atoms share the space.", "Our own script averages the atoms' charges, and gives any maximum of the density on a bond between two like atoms of a non-metal or metalloid to those atoms.", "Electrons between the atoms, as in an electride, count as an atom's unless the density has a maximum there.", "The values leave out spin–orbit coupling."], "structure": {"cell": {"a": 4.258, "c": 10.348}, "sites": [["Sr", "2g", 0, 0.5, 0.25], ["Ir", "1a", 0, 0, 0], ["Ir", "1b", 0.5, 0.5, 0], ["Ir", "2g", 0, 0.5, 0.6296], ["Ga", "1c", 0.5, 0.5, 0.5], ["Ge", "1d", 0, 0, 0.5], ["Ge", "2g", 0, 0.5, 0.8744]], "relaxed_in": "r²SCAN", "starting_structure": "a calculated one from the Alexandria database"}, "values": {"mean_charges_e": {"Sr": 1.41, "Ir": -1.06, "Ga": 0.55, "Ge": 0.3}, "charges_of_unlike_sites_e": {"Ir1": -0.83, "Ir2": -0.83, "Ir3": -1.3}, "mean_basin_volumes_Å3": {"Sr": 16.9, "Ir": 23.4, "Ga": 13.7, "Ge": 15.5}}, "ground_state": {"method": "r²SCAN", "program": "our DFT code", "energy_above_hull_meV_per_atom": 32, "magnetic_order": "none"}, "run_times": {"this_property": ["Our DFT code, r²SCAN single point with Bader charges (10 atoms, 486 k-points): 43 s on 4 vCPUs (AMD EPYC)."]}}